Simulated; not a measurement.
{"formula": "LaRhPdSnSb", "space_group": "P4/nmm", "property": "Mössbauer parameters", "of": {"nucleus": "119Sn"}, "method": {"name": "r²SCAN", "program": "dft", "known_error": "In our tests its isomer shifts missed 27 measured ones by 0.12 mm/s on average, and its splittings were typically a quarter off, and too large for tin(II)."}, "notes": ["The parameters are for atoms at rest. Velocities are for the γ ray of 23.87 keV. The splitting has the sign of eQVzz, for the excited level's tabulated quadrupole moment Q of −132 mb (Stone, IAEA, INDC(NDS)-0833, 2021).", "The hyperfine field rests on the calculated magnetic order, leaves out its orbital and dipolar parts, and isn't given as a value. At Sb in Pd₂MnSb it was 15% too large (Phys. Rev. C 13, OSTI 7362589).", "The isomer shift is against CaSnO₃ or SnO₂, from the density at the nucleus by a straight line that is fitted to the measured shifts of 27 sites. How well it ranks similar crystals hasn't been tested.", "Spin–orbit coupling is left out, which can move the gradients at and beside Sn and Sb. In our tests it moved some heavy elements' by next to nothing, and Bi's in Bi₂Se₃ by over half.", "The gradients are those of the magnetic state, whose order, uneven filling of the orbitals or slight distortion can give a site a gradient or an asymmetry that the structure's symmetry forbids.", "The remaining notes are on the crystal's structure and ground state.", "The magnetic orders were compared without spin–orbit coupling, which is strong on Rh, and can change which is lowest."], "caution": "The crystal's structure or ground state is in some doubt; see the notes after the results.", "values": {"sites": {"Sn": {"isomer_shift_mm_per_s": 1.76, "quadrupole_splitting_mm_per_s": 1.17, "Vzz_1e21_V_per_m2": -14.1, "asymmetry": 0, "Vzz_axis": "along c", "contact_hyperfine_field_T": null}}}, "structure": {"origin_choice": 2, "cell": {"a": 4.482, "c": 11.027}, "sites": [["La", "2c", 0.25, 0.25, 0.2382], ["Rh", "2a", 0.75, 0.25, 0], ["Pd", "2c", 0.25, 0.25, 0.6367], ["Sn", "2b", 0.75, 0.25, 0.5], ["Sb", "2c", 0.25, 0.25, 0.8734]], "relaxed_in": "r²SCAN", "starting_structure": "a calculated one from the Open Quantum Materials Database"}, "ground_state": {"method": "r²SCAN", "program": "dft", "energy_above_hull_meV_per_atom": 33, "magnetic_order": "ferromagnetic", "kind_of_order_is_decided_in_this_method": false}, "notes_on_the_results": {"notes": ["At Sn the calculation gives a contact hyperfine field of −0.6 T, counted as positive along the crystal's net spin moment.", "By Löwdin's projections, Sn's valence shell holds 1.38 s and 2.81 p electrons, of which the p orbital along the axis of Vzz holds 1.09 electrons, and the two across it 0.86 each on average. These counts move charge from anions to cations, so they compare only between sites with like neighbours, and to about 0.03 electron. In our tests such counts followed large changes of a gradient, but not always those of about 10%. In a few test crystals an s electron was worth about +3.6 mm/s of shift, and a p electron −0.4.", "The remaining notes are on the crystal's structure and ground state.", "The magnetic order is undecided, since the lowest states are too close to rank with confidence. DFT often gives a metal weak moments that the real one lacks, so this one's may not be real."]}, "run_times": {"this_property": ["r²SCAN single point with electric field gradients, 2 runs (10 atoms, spin-polarised): 33 s (784 k-points) and 64 s (1,690 k-points) on 16 vCPUs (AMD EPYC).", "r²SCAN single point (10 atoms, 512 k-points, spin-polarised): 38 s on 16 vCPUs (AMD EPYC).", "Together these used 36 vCPU-minutes."]}}